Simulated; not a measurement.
{"formula": "NbVPt14", "space_group": "P4/mmm", "property": "relaxed structure and formation energy", "method": {"name": "r²SCAN", "program": "our DFT code", "known_error": "On magnetic metals in our tests, it missed measured formation enthalpies by 0.08 eV per atom and volumes by 2% on average. Its competing phases and elements may have used any of our builds. Put on one zero, their energies agreed within 0.13 meV per atom in nine of ten, but about one magnetic run in fifty ended in another state."}, "notes": ["A learned potential took the relaxation's first steps, and DFT finished it. No distortion of lower symmetry was looked for, except any that an order of spins or orbitals brings, so the crystal may be unstable against one.", "The values with spin–orbit coupling rest on a further run, with no atom moved and the spins started along c. All the others leave it out. In our tests on six compounds, our DFT code and VASP differed by 0.01 eV per atom on average in the coupling's effect on the formation energy.", "The hull is built from a list of measured and predicted phases of these elements, in the same method. Most of those were relaxed by a learned potential and then loosely by DFT, which in a few left the potential's cell as it was.", "In our tests the cohesive energies of 22 transition metals missed by 0.4 eV per atom on average, and a compound carries its elements' errors in proportion.", "The states at the Fermi level are averaged over about 0.1 eV.", "A label such as Pt1 counts that element's sites, in the structure's order.", "The formation energy is relative to bcc Nb, bcc V and fcc Pt.", "Our list of phases has no other structure of this formula, so none was compared.", "r²SCAN can give a metal moments that are too large, or that the real one lacks, and can choose the wrong order."], "values": {"formation_energy_eV_per_atom": -0.352, "energy_above_hull_meV_per_atom": 34, "cohesive_energy_eV_per_atom": 6.02, "band_gap_eV": 0.0, "states_at_fermi_level_per_eV_per_atom": 0.95, "unenhanced_sommerfeld_coefficient_mJ_per_K2_per_mol_of_atoms": 2.24, "density_g_per_cm3": 19.57, "volume_Å3_per_atom": 15.24, "magnetic_order": "antiferromagnetic", "kind_of_order_is_decided_in_this_method": true, "net_moment_μB_per_formula_unit": 0.0, "formation_energy_with_spin_orbit_eV_per_atom": -0.334, "band_gap_with_spin_orbit_eV": 0.0, "states_at_fermi_level_with_spin_orbit_per_eV_per_atom": 0.97, "dimensions_of_bonding": 3, "is_polar": false, "nearest_neighbours_Å": {"V–Pt": 2.73, "Pt–Pt": 2.74, "Nb–Pt": 2.75}, "neighbours": {"Nb": "12 Pt (8 at 2.75 and 4 at 2.77 Å) [cuboctahedron]", "V": "12 Pt (8 at 2.73 and 4 at 2.77 Å) [cuboctahedron]", "Pt1, Pt2 and Pt3": "12 Pt at 2.77 to 2.85 Å [cuboctahedron]", "Pt4": "8 Pt at 2.74 Å, 2 Nb at 2.77 Å and 2 V at 2.77 Å [cuboctahedron]", "Pt5": "1 V at 2.73 Å, 10 Pt at 2.74 to 2.85 Å and 1 Nb at 2.75 Å [cuboctahedron]"}, "shortest_distances_of_other_pairs_Å": {"Nb–V": 3.92}, "lowest_mixture_of_other_formulas": [{"formula": "NbPt8", "space_group": "I4/mmm", "share_of_atoms": 0.562, "formation_energy_eV_per_atom": -0.415, "structure_is_by_analogy": true}, {"formula": "VPt5", "space_group": "Cmmm", "share_of_atoms": 0.25, "formation_energy_eV_per_atom": -0.39, "structure_is_from": "Alexandria"}, {"formula": "VPt8", "space_group": "I4/mmm", "share_of_atoms": 0.188, "formation_energy_eV_per_atom": -0.294, "structure_is_from": "the Materials Project"}], "energy_above_that_mixture_meV_per_atom": 34}, "structure": {"cell": {"a": 5.546, "c": 7.93}, "sites": [["Nb", "1a", 0, 0, 0], ["V", "1c", 0.5, 0.5, 0], ["Pt", "1b", 0, 0, 0.5], ["Pt", "1d", 0.5, 0.5, 0.5], ["Pt", "2e", 0, 0.5, 0.5], ["Pt", "2f", 0, 0.5, 0], ["Pt", "8r", 0.2514, 0.2514, 0.2414]], "relaxed_in": "r²SCAN", "before_relaxation": {"source": "a calculated one from the Alexandria database", "space_group": "P4/mmm", "cell": {"a": 5.623, "c": 7.875}, "sites": [["Nb", "1a", 0, 0, 0], ["V", "1c", 0.5, 0.5, 0], ["Pt", "1b", 0, 0, 0.5], ["Pt", "1d", 0.5, 0.5, 0.5], ["Pt", "2e", 0, 0.5, 0.5], ["Pt", "2f", 0, 0.5, 0], ["Pt", "8r", 0.2522, 0.2522, 0.2414]]}}, "run_times": {"relaxation_and_ground_state": ["The learned potential PET-OMat, first guess at the structure, which DFT may not use (16 atoms): 13 s on 4 vCPUs (AMD EPYC).", "Our DFT code, r²SCAN single point, 3 runs (16 atoms): from 28 s (36 k-points, spin-polarised) to 57 s (192 k-points, spin-polarised, light settings) on 4 vCPUs (Intel Xeon), summing to 1.9 min.", "Our DFT code, r²SCAN single point, 12 runs (spin-polarised): from 6 s (16 atoms, 245 k-points, light settings) to 2.7 min (32 atoms, 432 k-points) on 16 vCPUs, summing to 9.8 min.", "Our DFT code, r²SCAN relaxation, 3 runs (spin-polarised, 4 steps): from 26 s (16 atoms, 150 k-points) to 3.5 min (32 atoms, 432 k-points) on 16 vCPUs (Intel Xeon), summing to 5.5 min.", "Our DFT code, r²SCAN single point with band energies (32 atoms, 432 k-points, bands at 69 k-points, spin-polarised): 3.4 min on 16 vCPUs (Intel Xeon).", "Our DFT code, r²SCAN single point with density of states (32 atoms, 36 k-points, 288-point k-mesh for the density of states, spin-polarised): 62 s on 16 vCPUs (Intel Xeon).", "Our DFT code, r²SCAN+SOC single point with density of states (32 atoms, 36 k-points, 288-point k-mesh for the density of states): 2.4 min on 16 vCPUs (AMD EPYC).", "Together these used 6.1 vCPU-hours."]}}